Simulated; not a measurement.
{"formula": "UPd2Sn", "space_group": "Pnma", "property": "Bader charges", "method": {"name": "r²SCAN, with Bader's analysis of the density", "program": "our DFT code", "known_error": "In our tests on over 100 crystals, our DFT code's and VASP's mean charges of an element differed by 0.01 e in the median, and by about 0.3 e at most, in perchlorates, where our DFT code's match a calculation with all the electrons."}, "notes": ["Sites are numbered by element in the order of the structure's list, and are given only where an element's atoms differ by 0.05 e or more.", "A Bader charge is not an oxidation state: in a salt it's usually smaller, and in an alloy it also counts how the atoms share the space.", "Our own script averages the atoms' charges, and gives any maximum of the density on a bond between two like atoms of a non-metal or metalloid to those atoms.", "Electrons between the atoms, as in an electride, count as an atom's unless the density has a maximum there.", "The values leave out spin–orbit coupling.", "The remaining notes are on the crystal's structure and ground state.", "A real form can lie above another if it is made at high pressure or temperature. DFT can also misrank two forms, as r²SCAN puts rutile above anatase, and hcp Co above bcc.", "A partly filled 5f shell has several states in r²SCAN, and a calculation can end in one that is up to 0.1 eV per atom above the lowest, with another gap and another ranking of the magnetic orders. In our tests, r²SCAN's volumes for metals with moments on uranium ran from 4% too small to 7% too large.", "DFT can miss strong correlation in the 5f bands of uranium, so the real states at the Fermi level may be quite different.", "r²SCAN can give a metal moments that are too large, or that the real one lacks, and can choose the wrong order."], "caution": "The crystal's structure or ground state is in some doubt; see the notes after the results.", "structure": {"cell": {"a": 8.037, "b": 4.993, "c": 8.105}, "sites": [["U", "4c", 0.1247, 0.25, 0.2218], ["Pd", "4c", 0.2915, 0.25, 0.5301], ["Pd", "4c", 0.4253, 0.25, 0.9697], ["Sn", "4c", 0.1206, 0.25, 0.8246]], "relaxed_in": "r²SCAN", "starting_structure": "a calculated one from the Materials Project"}, "values": {"mean_charges_e": {"U": 1.48, "Pd": -0.69, "Sn": -0.11}, "charges_of_unlike_sites_e": {"Pd1": -0.76, "Pd2": -0.62}, "mean_basin_volumes_Å3": {"U": 20.9, "Pd": 19.4, "Sn": 21.6}}, "ground_state": {"method": "r²SCAN", "program": "our DFT code", "energy_above_hull_meV_per_atom": 33, "magnetic_order": "antiferromagnetic"}, "notes_on_the_results": {"notes": ["The remaining notes are on the crystal's structure and ground state.", "Another structure of this formula, one built by analogy with a form of PaPd₂Sn, in space group Fm-3m, lies 19 meV per atom below the crystal.", "The ground state's moments on uranium are the spins alone, without the orbital moments that spin–orbit coupling brings. The real moments on uranium, and their order, may be quite different, and in many such metals they vanish."]}, "run_times": {"this_property": ["Our DFT code, r²SCAN single point with Bader charges (32 atoms, 150 k-points, spin-polarised): 16 min on 16 vCPUs (AMD EPYC)."]}}